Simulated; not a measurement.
{"formula": "CsNa3P4O12·4H2O", "space_group": "Imm2", "property": "spin–orbit splittings at the band edges", "method": {"name": "r²SCAN with spin–orbit coupling", "program": "dft", "known_error": "In our tests on 11 semiconductors with no atom heavier than tellurium, r²SCAN's split-off energies were typically 5% under the measured ones (in Carrier and Wei, arXiv:cond-mat/0403409), while its gaps are usually too narrow, and its spin splittings have had only one test against measurement (Sakano et al., arXiv:1205.3005)."}, "notes": ["The bands, and so the gap, were made self-consistent with spin–orbit coupling, with no atom moved.", "Coordinates of k are in the reciprocal axes of the conventional cell.", "The remaining notes are on the crystal's structure and ground state.", "The gap in r²SCAN is typically 20 to 30% too narrow, by our tests."], "structure": {"cell": {"a": 7.765, "b": 14.376, "c": 6.949}, "sites": [["Cs", "2a", 0, 0, -0.0099], ["Na", "2b", 0, 0.5, 0.3217], ["Na", "4d", 0, 0.2795, 0.2729], ["H", "8e", 0.0993, 0.2444, 0.9038], ["H", "8e", 0.0989, 0.3598, 0.6557], ["P", "8e", 0.1952, 0.1018, 0.5039], ["O", "4c", 0.2016, 0, 0.4043], ["O", "4d", 0, 0.1066, 0.5802], ["O", "4d", 0, 0.2147, 0.9626], ["O", "4d", 0, 0.3696, 0.5718], ["O", "8e", 0.1962, 0.3953, 0.1789], ["O", "8e", 0.2215, 0.169, 0.3429]], "relaxed_in": "r²SCAN", "starting_structure": "a measured one from the Crystallography Open Database"}, "values": {"r²SCAN_gap_without_the_coupling_eV": 5.89, "r²SCAN_gap_with_the_coupling_eV": 5.89, "valence_top_at": "near k = (0.56, 0.08, 0.02)", "conduction_bottom_at": "Γ", "valence_spin_splitting_meV": 0, "conduction_spin_splitting_meV": 0, "conduction_spin_splitting_coefficient_α_eV_Å": "under 0.05"}, "ground_state": {"method": "r²SCAN", "program": "dft", "energy_above_hull_meV_per_atom": 33, "magnetic_order": "none"}, "notes_on_the_results": {"notes": ["Without the coupling, neither edge is a threefold level that lies clear of the other bands, so no split-off energy is given.", "Spins at the valence edge: the band's two branches lie within 1 meV of each other. The edge lies 0.191 Å⁻¹ from the zone-boundary point k = (0.5, 0.5, 0), where time reversal makes them meet, and 2.3 meV higher than the band there. That is more than the splitting, so the edge has been moved by something else, and no linear coefficient describes it.", "Spins at the conduction edge: the band's two branches lie within 1 meV of each other. Near Γ they have no splitting that is linear in k, or one with a coefficient under 0.05 eV Å."]}, "run_times": {"this_property": ["r²SCAN+SOC single point with band energies (32 atoms, 32 k-points, with a search for the band edges over many further k-points): 1.9 min on 16 vCPUs (AMD EPYC)."]}}